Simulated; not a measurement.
{"formula": "NiScIO6", "space_group": "P-31c", "property": "refractive index and optical absorption", "method": {"name": "r²SCAN by independent particles, moved to HSE06's gap, without excitons, local fields, phonons or spin–orbit coupling", "program": "dft", "known_error": "We have no test on magnets, and in our tests on 54 other crystals with direct gaps over 1.2 eV, it missed the refractive index measured below the gap by 3% on average."}, "notes": ["In a magnet one shift for all transitions is crude, and those within an ion's own shell, which colour many such crystals, are missing. If p, d or f levels of I form a band edge, spin–orbit coupling mixes them, which can brighten a weak or forbidden transition, though not one that parity forbids, and can shrink the spread between polarisations.", "The onsets share the error of HSE06's gap. In our tests on 44 magnetic insulators of 3d metals, HSE06 missed the measured gap, mostly an edge of absorption, by 0.7 eV on average, and was usually too wide.", "Coordinates of k are in the reciprocal axes of the conventional cell.", "The remaining notes are on the crystal's structure and ground state.", "r²SCAN can choose the wrong magnetic order, or give one to a crystal that really has none."], "caution": "The crystal's structure or ground state is in some doubt; see the notes after the results.", "values": {"refractive_index_at_long_wavelengths": 2.01, "electronic_permittivity": 4.02, "refractive_index_at_589_nm": 2.05, "refractive_index_at_589_nm_by_polarisation": {"across c": 2.08, "along c": 1.99}, "birefringence_at_long_wavelengths": 0.093, "birefringence_at_589_nm": 0.095, "abbe_number": 32, "onset_of_direct_absorption_at_1_per_μm_eV": 4.42, "onset_above_band_gap_eV": 0.59, "onset_of_direct_absorption_at_10_per_μm_eV": 4.79, "direct_absorption_at_589_nm_per_μm": 0, "efficiency_of_an_ideal_solar_cell_0.5_μm_thick_by_direct_absorption_percent": 0.0}, "structure": {"cell": {"a": 5.195, "c": 8.692}, "sites": [["Ni", "2b", 0, 0, 0], ["Sc", "2c", "1/3", "2/3", 0.25], ["I", "2d", "2/3", "1/3", 0.25], ["O", "12i", 0.0308, 0.3638, 0.6299]], "relaxed_in": "r²SCAN", "starting_structure": "a calculated one from the Alexandria database"}, "ground_state": {"method": "r²SCAN", "program": "dft", "energy_above_hull_meV_per_atom": 96, "magnetic_order": "antiferromagnetic"}, "notes_on_the_results": {"notes": ["Every transition is moved up by 1.61 eV, which makes the least direct gap 4.14 eV, as in HSE06. The band gap in HSE06 is 3.84 eV, and without phonons nothing is absorbed between the two.", "The transition across r²SCAN's least direct gap, at a point near k = (0.45, −0.12, 0.26), is forbidden or nearly so: its Kane energy 2|p|²/m is under 0.01 eV. No transition at that point up to 3.0 eV higher has a mean Kane energy of 1 eV.", "Some polarisation reaches 1 per μm at 4.17 eV, and at 4.43 eV all of them do, a spread of 0.26 eV. By axis, it is first reached at 4.43 eV across c and 4.17 eV along c. In between, the strongest absorption falls back to 0.59 per μm, at 4.38 eV.", "Up to 11 eV, the mean ε₂, smoothed by 0.1 eV, has peaks of 2.7 at 5.5 eV and 2.7 at 7.8 eV.", "The remaining notes are on the crystal's structure and ground state.", "Without a U, the gap in r²SCAN of a compound with moments on an open d shell can be several times too narrow."]}, "run_times": {"this_property": ["HSE06 single point with band energies (18 atoms, 48 k-points, bands at 5 k-points, spin-polarised): 63 s on 16 vCPUs (Intel Xeon).", "r²SCAN single point with independent-particle optics (18 atoms, 245 k-points, 150 bands, k·p interpolation between the k-points, spin-polarised): 59 s on 16 vCPUs (Intel Xeon).", "r²SCAN single point with independent-particle optics (18 atoms, 245 k-points, 1 k-point for the optics, 47 empty bands, spin-polarised): 36 s on 16 vCPUs (Intel Xeon).", "Together these used 42 vCPU-minutes."]}}